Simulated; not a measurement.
{"formula": "Sr3(BO3)As", "space_group": "P6_3/mmc", "property": "refractive index and optical absorption", "method": {"name": "r²SCAN by independent particles, moved to HSE06's gap, without excitons, local fields, phonons or spin–orbit coupling", "program": "dft", "known_error": "In our tests on 54 crystals with direct gaps over 1.2 eV, it missed the refractive index measured below the gap by 3% on average, while Abbe numbers were about a quarter too high, and absorption near the edge was often only half the measured."}, "notes": ["Local fields, which are strong in a molecule or a molecular ion, would lower the index most along its bonds, and can halve the birefringence.", "The onsets share the error of HSE06's gap. In our tests on 150 semiconductors to which it gave 1 to 4 eV, HSE06 missed the measured gap by 0.3 eV on average, and was up to about 1 eV too narrow in ionic ones.", "The remaining notes are on the crystal's structure and ground state.", "The gap in r²SCAN is typically 20 to 30% too narrow, by our tests."], "structure": {"cell": {"a": 5.282, "c": 12.999}, "sites": [["Sr", "2b", 0, 0, 0.25], ["Sr", "4f", "1/3", "2/3", 0.6037], ["B", "2c", "1/3", "2/3", 0.25], ["As", "2a", 0, 0, 0], ["O", "6h", 0.4841, 0.9682, 0.25]], "relaxed_in": "r²SCAN", "starting_structure": "a calculated one, made by putting other elements into a structure from the Materials Project or the Crystallography Open Database and relaxing it with the learned potential PET-OMat"}, "values": {"refractive_index_at_long_wavelengths": 2.17, "electronic_permittivity": 4.7, "refractive_index_at_589_nm": 2.34, "refractive_index_at_589_nm_by_polarisation": {"across c": 2.38, "along c": 2.26}, "birefringence_at_long_wavelengths": 0.069, "birefringence_at_589_nm": 0.124, "abbe_number": 7.6, "onset_of_direct_absorption_at_1_per_μm_eV": 2.98, "onset_above_band_gap_eV": 0.21, "onset_of_direct_absorption_at_10_per_μm_eV": 3.22, "direct_absorption_at_589_nm_per_μm": 0, "efficiency_of_an_ideal_solar_cell_0.5_μm_thick_by_direct_absorption_percent": 4.4}, "ground_state": {"method": "r²SCAN", "program": "dft", "energy_above_hull_meV_per_atom": 0, "magnetic_order": "none"}, "notes_on_the_results": {"notes": ["Every transition is moved up by 0.26 eV, which makes the least direct gap 2.96 eV, as in HSE06. The band gap in HSE06 is 2.78 eV, and without phonons nothing is absorbed between the two.", "The transition across r²SCAN's least direct gap, at Γ, is allowed: its Kane energy 2|p|²/m is 5.29 eV, as a mean over polarisations (7.9 across c and 0.00 along c). That is summed over the 2 transitions within about 0.03 eV of the lowest. Another strong transition lies only 0.04 eV higher, and isn't counted.", "The polarisations' onsets lie close together: their spread, from where one reaches 1 per μm to where all do, is 0.05 eV.", "Up to 10 eV, the mean ε₂, smoothed, has 5 peaks, of which the lowest in energy and the most prominent are 6.1 at 3.5 eV, 6.0 at 4.1 eV, 6.3 at 4.7 eV and 3.9 at 7.0 eV.", "Sunlight (AM1.5G) offers 3.3 mA/cm² above the band gap of 2.78 eV, of which a film 500 nm thick on a mirror, with no reflection at its front, absorbs 1.9 by direct transitions. With only the radiative loss of a perfect absorber with that gap, a film's efficiency would be 4.4%."]}, "run_times": {"this_property": ["HSE06 single point with band energies (16 atoms, 50 k-points, bands at 4 k-points): 31 s on 16 vCPUs (AMD EPYC).", "r²SCAN single point with independent-particle optics, 2 runs (16 atoms, 81 k-points): 17 s (1 k-point for the optics, 59 empty bands) and 5.4 min (91 empty bands) on 4 vCPUs (AMD EPYC).", "Together these used 31 vCPU-minutes."]}}